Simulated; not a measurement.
{"formula": "Tl2UO2F4", "space_group": "C2/m", "property": "refractive index and optical absorption", "method": {"name": "r²SCAN+rVV10 by independent particles, moved to HSE06's gap, without excitons, local fields, phonons or spin–orbit coupling", "program": "dft", "known_error": "In our tests on 54 crystals with direct gaps over 1.2 eV, it missed the refractive index measured below the gap by 3% on average, while Abbe numbers were about a quarter too high, and absorption near the edge was often only half the measured."}, "notes": ["The onsets share the error of HSE06's gap.", "In our tests on five halides of Tl or Pb, HSE06's gap with the coupling was 0.4 to 1.0 eV narrower than the measured one.", "Coordinates of k are in the reciprocal axes of the conventional cell.", "The remaining notes are on the crystal's structure and ground state.", "Where empty 5f levels set the gap, that in r²SCAN+rVV10 can be far narrower than a hybrid functional's, and we haven't tested it against measurement.", "With spin–orbit coupling a gap in r²SCAN+rVV10 is usually too narrow, so it needn't be nearer the real one than the gap without."], "caution": "Some of these results are doubtful; see the notes after them.", "structure": {"cell": {"a": 10.413, "b": 6.322, "c": 4.732, "beta": 92.18}, "sites": [["Tl", "4i", 0.3363, 0, 0.6702], ["U", "2a", 0, 0, 0], ["O", "4i", 0.14, 0, 0.2416], ["F", "8j", 0.0896, 0.2565, 0.7644]], "relaxed_in": "r²SCAN+rVV10", "starting_structure": "a calculated one, made by putting other elements into a structure from the Materials Project or the Crystallography Open Database and relaxing it with the learned potential PET-OMat"}, "values": {"refractive_index_at_long_wavelengths": 1.86, "electronic_permittivity": 3.46, "refractive_index_at_589_nm": 1.9, "refractive_index_at_589_nm_by_polarisation": {"at 32° from c": 1.83, "along b": 1.85, "at 35° from a": 2.0}, "birefringence_at_long_wavelengths": 0.166, "birefringence_at_589_nm": 0.171, "abbe_number": 35, "onset_of_direct_absorption_at_1_per_μm_eV": 4.08, "onset_above_band_gap_eV": 0.12, "onset_of_direct_absorption_at_10_per_μm_eV": 5.92, "direct_absorption_at_589_nm_per_μm": 0, "efficiency_of_an_ideal_solar_cell_0.5_μm_thick_by_direct_absorption_percent": 0.0}, "ground_state": {"method": "r²SCAN+rVV10", "program": "dft", "energy_above_hull_meV_per_atom": 0, "magnetic_order": "none"}, "notes_on_the_results": {"notes": ["Every transition is moved up by 1.59 eV, which makes the least direct gap 3.97 eV, as in HSE06. That is also its band gap, to within 0.02 eV.", "The transition across r²SCAN+rVV10's least direct gap, at the zone-boundary point k = (1, 0, −0.5), is forbidden or nearly so: its Kane energy 2|p|²/m is under 0.01 eV. The first transition at that point whose mean Kane energy is 1 eV or more lies 2.35 eV higher.", "Some polarisation reaches 1 per μm at 4.06 eV, and at 4.14 eV all of them do, a spread of 0.08 eV. The first polarisation lies perpendicular to the bc plane and the last at 16° from c, 72° apart.", "Up to 11 eV, the mean ε₂, smoothed by 0.1 eV, has peaks of 1.4 at 6.1 eV, 6.9 at 7.8 eV, 4.8 at 8.6 eV and 4.8 at 9.9 eV.", "With an empty 5f shell, the real absorption can begin far under HSE06's gap. UO₃'s begins about 1 eV under it (Wei et al., Chem. Sci. 16, 6744, 2025), and uranyl salts absorb from 2.5 eV (Skrodzki et al., Sci. Rep. 8, 11629, 2018), though our HSE06 gives UO₂F₂ a gap of 5.0 eV. If p, d or f levels of Tl and uranium form a band edge, spin–orbit coupling mixes them, which can brighten a weak or forbidden transition, though not one that parity forbids, and can shrink the spread between polarisations. r²SCAN+rVV10 misplaces the f levels of uranium, so the transitions from or to them are unreliable.", "Spin–orbit coupling, which is left out, narrows the least direct gap by 0.16 eV, and may move the onsets by as much.", "A uranyl group also absorbs light from about 2.5 eV (Skrodzki et al., 2018, Sci. Rep. 8, 11629), by an excitation within the group, which a band gap leaves out."]}, "run_times": {"this_property": ["HSE06 single point with band energies (9 atoms, 60 k-points, bands at 6 k-points): 39 s on 16 vCPUs (AMD EPYC).", "r²SCAN+rVV10 single point with independent-particle optics (9 atoms, 120 k-points, 60-point k-mesh for the optics, 84 bands, k·p interpolation between the k-points): 58 s on 4 vCPUs (Intel Xeon).", "r²SCAN+rVV10 single point with independent-particle optics (9 atoms, 120 k-points, 1 k-point for the optics, 27 empty bands): 31 s on 4 vCPUs (Intel Xeon).", "Together these used 16 vCPU-minutes."]}}